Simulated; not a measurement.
{"formula": "Ba4Co3NbO12", "space_group": "P1", "property": "a calculation that gave no result", "of": {"calculation": "a slab", "settings": {"faces": 3, "most_electrons": 3000, "hybrid_electrons": 1650, "states": true, "thickness": 12, "hybrid": true}, "face": "(0 0 1)", "cut": "2 of 3"}, "method": {"name": "a slab, for the crystal as relaxed in r²SCAN+U (U = 2.3 eV on Co)", "program": "dft"}, "notes": ["The remaining notes are on the crystal's structure and ground state.", "In our tests on oxides, the gap in r²SCAN with a U missed measured ones by 0.5 eV on average, and was about as often too wide as too narrow.", "r²SCAN+U can choose the wrong magnetic order, or give one to a crystal that really has none.", "With a U, an order of the d orbitals can distort a crystal far more than it really does."], "caution": "Some of these results are doubtful; see the notes after them.", "structure": {"cell": {"a": 5.66, "b": 5.664, "c": 9.822, "alpha": 73.47, "beta": 89.92, "gamma": 60.08}, "sites": [["Ba", "1a", 0, 0, 0], ["Ba", "1a", 0.1548, 0.6912, 0.4669], ["Ba", "1a", 0.5828, 0.8343, 0.7511], ["Ba", "1a", 0.7429, 0.517, 0.2251], ["Co", "1a", 0.2805, 0.4366, 0.847], ["Co", "1a", 0.3731, 0.2558, 0.1128], ["Co", "1a", 0.461, 0.0816, 0.377], ["Nb", "1a", 0.8696, 0.261, 0.6086], ["O", "1a", 0.0349, 0.4954, 0.9772], ["O", "1a", 0.0762, 0.8477, 0.734], ["O", "1a", 0.0808, 0.3484, 0.7368], ["O", "1a", 0.1596, 0.1786, 0.4912], ["O", "1a", 0.2703, 0.0256, 0.2412], ["O", "1a", 0.2714, 0.4618, 0.2393], ["O", "1a", 0.4698, 0.4933, 0.9791], ["O", "1a", 0.472, 0.0557, 0.9826], ["O", "1a", 0.5708, 0.3488, 0.7377], ["O", "1a", 0.6618, 0.1775, 0.4924], ["O", "1a", 0.6634, 0.673, 0.4939], ["O", "1a", 0.7105, 0.0233, 0.2427]], "relaxed_in": "r²SCAN+U (U = 2.3 eV on Co)", "starting_structure": "a guess, made by putting other elements into another crystal's structure, and relaxing or resizing it with learned potentials"}, "ground_state": {"method": "r²SCAN+U", "program": "dft", "energy_above_hull_meV_per_atom": 0, "magnetic_order": "antiferromagnetic"}, "notes_on_the_results": {"notes": ["Those differ slightly, which adds to the error of any difference between the runs, and can by itself fail a check.", "The slab of (0 0 1) gave no values. A run needed more time or memory than it was given.", "The remaining notes are on the crystal's structure and ground state.", "The crystal's structure is within 0.1 Å of space group R3m.", "The crystal's relaxation began in space group R-3m with 20 atoms in the primitive cell, and didn't keep that symmetry."]}, "run_times": {"this_calculation": ["The learned potential PET-OMat, first guess at the structure, which DFT may not use (40 atoms): 16 s on 4 vCPUs (AMD EPYC).", "The learned potential PET-OMat, screening and relaxations of candidate slabs, 8 runs: from 12 s (at most 96 atoms) to 7.2 min (at most 200 atoms, 10 faces) on 16 vCPUs, summing to 21 min.", "r²SCAN+U single point, 8 runs (spin-polarised, cell with vacuum): from 28 min (200 atoms, 6 k-points) to 1.7 h (200 atoms, 30 k-points) on 32 vCPUs, summing to 8.2 h.", "r²SCAN+U single point, 18 runs (spin-polarised): from 46 s (40 atoms, 30 k-points) to 43 min (200 atoms, 6 k-points, cell with vacuum) on 16 vCPUs (AMD EPYC), summing to 3.4 h.", "r²SCAN+U relaxation in a fixed cell, 6 runs (spin-polarised): from 2.6 min (40 atoms, 30 k-points, 8 steps) to 17 min (120 atoms, 4 k-points, cell with vacuum, 8 steps) on 16 vCPUs (AMD EPYC), summing to 57 min.", "r²SCAN+U relaxation in a fixed cell, 4 runs (200 atoms, spin-polarised, cell with vacuum): from 35 min (6 k-points, 12 steps) to 1.7 h (16 k-points, 10 steps) on 32 vCPUs, summing to 5.3 h.", "r²SCAN+U single point with band energies, 2 runs (200 atoms, 30 k-points, bands at 14 k-points, spin-polarised, cell with vacuum): 40 to 41 min each on 32 vCPUs (AMD EPYC).", "r²SCAN+U single point with band energies (40 atoms, 16 k-points, bands at 1 k-point, spin-polarised): 29 s on 16 vCPUs (AMD EPYC).", "r²SCAN+U single point, with its SCF unconverged, 5 runs (spin-polarised, cell with vacuum): from 73 min (120 atoms, 12 k-points) to 3.2 h (200 atoms, 6 k-points) on 32 vCPUs, summing to 10 h.", "r²SCAN+U single point, out of memory, 4 runs (spin-polarised, cell with vacuum): from 7 s (120 atoms, 12 k-points) to 14 min (120 atoms, 60 k-points) on 32 vCPUs, summing to 15 min.", "r²SCAN+U single point (120 atoms, 12 k-points, spin-polarised, cell with vacuum): 83 min on 32 vCPUs (Intel Xeon).", "HSE06 single point with band energies (40 atoms, 16 k-points, bands at 2 k-points, spin-polarised): 36 min on 32 vCPUs (AMD EPYC).", "PBEsol+U single point, 2 runs (40 atoms, 6 k-points, spin-polarised): 27 to 47 s each on 4 vCPUs (AMD EPYC).", "PBEsol+U search for the lowest filling of the orbitals (40 atoms, 6 k-points, spin-polarised, light settings): 14 min on 4 vCPUs (AMD EPYC).", "HSE06 single point with band energies (40 atoms, 16 k-points, bands at 2 k-points, spin-polarised): 3.3 min on 32 vCPUs (AMD EPYC).", "Together these used 950 vCPU-hours."]}}